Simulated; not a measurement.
{"formula": "Sr2Pd6ZnAs", "space_group": "C2/m", "property": "relaxed structure and formation energy", "method": {"name": "r²SCAN", "program": "dft", "known_error": "On alloys and other crystals with few anions or none in our tests, it missed measured formation enthalpies by 0.05 eV per atom and volumes by 1.5% on average. Its competing phases and elements may have used any of our builds. Put on one zero, their energies agreed within 0.13 meV per atom in nine of ten, but about one magnetic run in fifty ended in another state."}, "notes": ["A learned potential took the relaxation's first steps, and DFT finished it. No distortion of lower symmetry was looked for, except any that an order of spins or orbitals brings, so the crystal may be unstable against one.", "The hull is built from a list of measured and predicted phases of these elements, in the same method. Most of those were relaxed by a learned potential and then loosely by DFT, which in a few left the potential's cell as it was.", "In our tests the cohesive energies of 22 transition metals missed by 0.4 eV per atom on average, and a compound carries its elements' errors in proportion.", "The states at the Fermi level are averaged over about 0.1 eV.", "A label such as Pd1 counts that element's sites, in the structure's order.", "Our list of phases has no other structure of this formula, so none was compared."], "structure": {"cell": {"a": 11.948, "b": 5.623, "c": 8.204, "beta": 131.03}, "sites": [["Sr", "4i", 0.2601, 0, 0.7969], ["Pd", "4i", 0.2474, 0, 0.38], ["Pd", "8j", 0.0144, 0.2417, 0.2767], ["Zn", "2a", 0, 0, 0], ["As", "2d", 0, 0.5, 0.5]], "relaxed_in": "r²SCAN", "before_relaxation": {"source": "a calculated one from the Alexandria database", "space_group": "C2/m", "cell": {"a": 12.003, "b": 5.695, "c": 8.267, "beta": 130.88}, "sites": [["Sr", "4i", 0.2617, 0, 0.7961], ["Pd", "4i", 0.2478, 0, 0.3831], ["Pd", "8j", 0.0117, 0.2412, 0.2754], ["Zn", "2a", 0, 0, 0], ["As", "2d", 0, 0.5, 0.5]]}}, "values": {"formation_energy_eV_per_atom": -0.597, "energy_above_hull_meV_per_atom": 101, "cohesive_energy_eV_per_atom": 3.85, "band_gap_eV": 0.0, "states_at_fermi_level_per_eV_per_atom": 0.32, "unenhanced_sommerfeld_coefficient_mJ_per_K2_per_mol_of_atoms": 0.75, "density_g_per_cm3": 7.62, "volume_Å3_per_atom": 20.79, "magnetic_order": "none", "dimensions_of_bonding": 3, "is_polar": false, "nearest_neighbours_Å": {"Pd–As": 2.43, "Pd–Zn": 2.52, "Sr–Pd": 3.14}, "neighbours": {"Sr": "11 Pd at 3.14 to 3.50 Å and 2 Zn at 3.55 Å", "Pd1": "1 As at 2.49 Å, 1 Zn at 2.52 Å, 4 Pd (2 at 2.69 and 2 at 2.76 Å) and 3 Sr (2 at 3.14 and 1 at 3.32 Å)", "Pd2": "1 As at 2.43 Å, 1 Zn at 2.55 Å, 4 Pd at 2.69 to 2.91 Å and 4 Sr at 3.22 to 3.50 Å", "Zn": "6 Pd (2 at 2.52 and 4 at 2.55 Å) and 4 Sr at 3.55 Å", "As": "6 Pd (4 at 2.43 and 2 at 2.49 Å)"}, "lowest_mixture_of_other_formulas": [{"formula": "SrPd3As", "space_group": "I4_1md", "share_of_atoms": 0.5, "formation_energy_eV_per_atom": -0.761, "structure_is_by_analogy": true}, {"formula": "SrPd2", "space_group": "Fd-3m", "share_of_atoms": 0.3, "formation_energy_eV_per_atom": -0.661, "structure_is_from": "the Materials Project"}, {"formula": "PdZn", "space_group": "P4/mmm", "share_of_atoms": 0.2, "formation_energy_eV_per_atom": -0.596, "structure_is_from": "the Materials Project"}], "energy_above_that_mixture_meV_per_atom": 101}, "notes_on_the_results": {"notes": ["The formation energy is relative to fcc Sr (ferromagnetic in r²SCAN, unlike the real metal; the moments lower that metal by about 8 meV per Sr atom), fcc Pd (ferromagnetic in r²SCAN, unlike the real metal; the moments lower that metal by about 10 meV per Pd atom), hcp Zn and black As (not its usual form).", "No lower state came from starting with parallel spins."]}, "run_times": {"relaxation_and_ground_state": ["The learned potential PET-MAD, first guess at the structure, which DFT may not use (10 atoms): 17 s on 4 vCPUs (AMD EPYC).", "r²SCAN single point, 2 runs (10 atoms): 16 s (45 k-points, spin-polarised) and 17 s (180 k-points, light settings) on 4 vCPUs (Intel Xeon).", "r²SCAN single point, 3 runs (10 atoms): from 9 s (180 k-points, spin-polarised, light settings) to 15 s (486 k-points) on 16 vCPUs (Intel Xeon), summing to 36 s.", "r²SCAN relaxation (10 atoms, 200 k-points, 5 steps): 13 s on 16 vCPUs (Intel Xeon).", "r²SCAN single point with band energies (10 atoms, 245 k-points, bands at 300 k-points): 15 s on 16 vCPUs (Intel Xeon).", "Together these used 20 vCPU-minutes."]}}